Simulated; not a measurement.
{"formula": "Ca2Sc2Bi2P", "space_group": "I4/mmm", "property": "Bader charges", "method": {"name": "r²SCAN+rVV10, with Bader's analysis of the density", "program": "our DFT code", "known_error": "In our tests on over 100 crystals, our DFT code's and VASP's mean charges of an element differed by 0.01 e in the median, and by about 0.3 e at most, in perchlorates, where our DFT code's match a calculation with all the electrons."}, "notes": ["A Bader charge is not an oxidation state: in a salt it's usually smaller, and in an alloy it also counts how the atoms share the space.", "Our own script averages the atoms' charges, and gives any maximum of the density on a bond between two like atoms of a non-metal or metalloid to those atoms.", "Electrons between the atoms, as in an electride, count as an atom's unless the density has a maximum there.", "The values leave out spin–orbit coupling."], "structure": {"cell": {"a": 4.9, "c": 16.277}, "sites": [["Ca", "4e", 0, 0, 0.1712], ["Sc", "4c", 0, 0.5, 0], ["Bi", "4e", 0, 0, 0.3687], ["P", "2a", 0, 0, 0]], "relaxed_in": "r²SCAN+rVV10", "starting_structure": "a calculated one from the Alexandria database"}, "values": {"mean_charges_e": {"Ca": 1.41, "Sc": 1.53, "Bi": -1.87, "P": -2.12}, "mean_basin_volumes_Å3": {"Ca": 16.5, "Sc": 12.4, "Bi": 54.7, "P": 28.2}}, "ground_state": {"method": "r²SCAN+rVV10", "program": "our DFT code", "energy_above_hull_meV_per_atom": 58, "magnetic_order": "none"}, "run_times": {"this_property": ["Our DFT code, r²SCAN+rVV10 single point with Bader charges (7 atoms, 512 k-points): 24 s on 4 vCPUs (AMD EPYC)."]}}